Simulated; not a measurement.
{"formula": "Hf3Co2Rh", "space_group": "Cmmm", "property": "relaxed structure and formation energy", "method": {"name": "r²SCAN", "program": "dft", "known_error": "On magnetic metals in our tests, it missed measured formation enthalpies by 0.08 eV per atom and volumes by 2% on average. Its competing phases and elements may have used any of our builds. Put on one zero, their energies agreed within 0.13 meV per atom in nine of ten, but about one magnetic run in fifty ended in another state."}, "notes": ["A learned potential took the relaxation's first steps, and DFT finished it. No distortion of lower symmetry was looked for, except any that an order of spins or orbitals brings, so the crystal may be unstable against one.", "The values with spin–orbit coupling rest on a further run, with no atom moved and the spins started along c. All the others leave it out.", "The hull is built from a list of measured and predicted phases of these elements, in the same method. Most of those were relaxed by a learned potential and then loosely by DFT, which in a few left the potential's cell as it was.", "In our tests the cohesive energies of 22 transition metals missed by 0.4 eV per atom on average, and a compound carries its elements' errors in proportion.", "The states at the Fermi level are averaged over about 0.1 eV.", "A label such as Hf1 counts that element's sites, in the structure's order.", "The formation energy is relative to hcp Hf, ferromagnetic fcc Co (lower in r²SCAN than its usual form) and fcc Rh.", "Our list of phases has no other structure of this formula, so none was compared.", "r²SCAN puts the magnetic metals Cr, Fe and Co too low in energy beside many of their compounds, so one that has been made can seem unstable, most of all where that element is among its competing phases. In our tests, the formation energies of CoSb, Co₂P, Zr₂Co, HfCo₂, FeGe, FeSi and Cr₃Si lay about 0.1 to 0.2 eV per atom above measured ones, but those of Pt's alloys with Cr or Fe (CrPt₃, FePt, FePt₃ and Fe₃Pt) lay about as far below.", "r²SCAN can give a metal moments that are too large, or that the real one lacks, and can choose the wrong order."], "structure": {"cell": {"a": 4.513, "b": 13.558, "c": 3.223}, "sites": [["Hf", "2a", 0, 0, 0], ["Hf", "4i", 0, 0.3298, 0], ["Co", "4j", 0, 0.1657, 0.5], ["Rh", "2c", 0.5, 0, 0.5]], "relaxed_in": "r²SCAN", "before_relaxation": {"source": "a calculated one from the Alexandria database", "space_group": "Cmmm", "cell": {"a": 4.519, "b": 13.497, "c": 3.214}, "sites": [["Hf", "2a", 0, 0, 0], ["Hf", "4i", 0, 0.3285, 0], ["Co", "4j", 0, 0.166, 0.5], ["Rh", "2c", 0.5, 0, 0.5]]}}, "values": {"formation_energy_eV_per_atom": -0.573, "energy_above_hull_meV_per_atom": 18, "cohesive_energy_eV_per_atom": 6.24, "band_gap_eV": 0.0, "states_at_fermi_level_per_eV_per_atom": 0.48, "unenhanced_sommerfeld_coefficient_mJ_per_K2_per_mol_of_atoms": 1.14, "density_g_per_cm3": 12.74, "volume_Å3_per_atom": 16.43, "magnetic_order": "ferromagnetic", "kind_of_order_is_decided_in_this_method": true, "net_moment_μB_per_formula_unit": 2.6, "formation_energy_with_spin_orbit_eV_per_atom": -0.582, "band_gap_with_spin_orbit_eV": 0.0, "states_at_fermi_level_with_spin_orbit_per_eV_per_atom": 0.48, "dimensions_of_bonding": 3, "is_polar": false, "nearest_neighbours_Å": {"Hf–Co": 2.75, "Hf–Rh": 2.77}, "neighbours": {"Hf1": "4 Co at 2.76 Å, 4 Rh at 2.77 Å and 6 Hf (2 at 3.22 and 4 at 3.23 Å)", "Hf2": "6 Co (2 at 2.75 and 4 at 2.77 Å), 2 Rh at 2.81 Å and 6 Hf (2 at 3.13, 2 at 3.22 and 2 at 3.23 Å)", "Co": "8 Hf (2 at 2.75, 2 at 2.76 and 4 at 2.77 Å), 2 Rh at 3.18 Å and 4 Co (2 at 3.21 and 2 at 3.22 Å)", "Rh": "8 Hf (4 at 2.77 and 4 at 2.81 Å), 4 Co at 3.18 Å and 2 Rh at 3.22 Å"}, "lowest_mixture_of_other_formulas": [{"formula": "HfCo", "space_group": "Pm-3m", "share_of_atoms": 0.667, "formation_energy_eV_per_atom": -0.412, "structure_is_from": "the Materials Project"}, {"formula": "HfRh", "space_group": "Cmcm", "share_of_atoms": 0.333, "formation_energy_eV_per_atom": -0.946, "structure_is_by_analogy": true}], "energy_above_that_mixture_meV_per_atom": 18}, "run_times": {"relaxation_and_ground_state": ["The learned potential PET-OMat, first guess at the structure, which DFT may not use (6 atoms): 8 s on 4 vCPUs (Intel Xeon).", "r²SCAN single point, 13 runs: from 13 s (6 atoms, 320 k-points, light settings) to 62 s (12 atoms, 160 k-points, spin-polarised, light settings) on 4 vCPUs (Intel Xeon), summing to 7.2 min.", "r²SCAN single point, 5 runs (12 atoms, spin-polarised): from 7 s (168 k-points, light settings) to 39 s (192 k-points, light settings) on 16 vCPUs, summing to 1.9 min.", "r²SCAN relaxation, 4 runs (spin-polarised): from 19 s (12 atoms, 192 k-points, 5 steps) to 34 s (12 atoms, 432 k-points, 4 steps) on 16 vCPUs, summing to 98 s.", "r²SCAN single point with band energies (6 atoms, 864 k-points, bands at 359 k-points, spin-polarised): 14 s on 16 vCPUs (AMD EPYC).", "r²SCAN single point with density of states (6 atoms, 243 k-points, 1,944-point k-mesh for the density of states, spin-polarised): 12 s on 16 vCPUs (AMD EPYC).", "r²SCAN+SOC single point with density of states (6 atoms, 243 k-points, 1,944-point k-mesh for the density of states): 42 s on 16 vCPUs (Intel Xeon).", "Together these used 1.7 vCPU-hours."]}}